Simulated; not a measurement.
{"formula": "KNaPa2S5", "space_group": "I4/mcm", "property": "magnetic ground state among collinear orders", "method": {"name": "r²SCAN", "program": "dft", "known_error": "On compounds of Ce, Yb and the actinides in our tests, it told rightly whether a magnet has a net moment or is an antiferromagnet in 29 of 41, and gave moments to 30 of 43 that have no magnetic order. Its competing phases and elements may have used any of our builds. Put on one zero, their energies agreed within 0.13 meV per atom in nine of ten, but about one magnetic run in fifty ended in another state."}, "notes": ["The moments are spins alone, and a site's is that within a sphere whose radius is about 0.4 of its atom's shortest bond.", "A label such as S1 counts that element's sites, in the structure's order.", "The values with spin–orbit coupling rest on a further run, with no atom moved and the spins started along c. All the others leave it out.", "The polarisation is averaged over about 0.1 eV.", "Few compounds of Pa have been made, so a missing competing phase is likelier than usual.", "A partly filled 5f shell has several states in r²SCAN, and a calculation can end in one that is up to 0.1 eV per atom above the lowest, with another gap and another ranking of the magnetic orders.", "The moments on protactinium are the spins alone, without the orbital moment, which opposes the spin and is usually as large or larger. The real moments on protactinium, and their order, may be quite different, or they may vanish.", "r²SCAN can give a metal moments that are too large, or that the real one lacks, and can choose the wrong order."], "caution": "Some of these results are doubtful; see the notes after them.", "structure": {"cell": {"a": 7.636, "c": 15.119}, "sites": [["K", "4a", 0, 0, 0.25], ["Na", "4b", 0, 0.5, 0.25], ["Pa", "8h", 0.1596, 0.6596, 0], ["S", "4c", 0, 0, 0], ["S", "16l", 0.1493, 0.6493, 0.3853]], "relaxed_in": "r²SCAN", "starting_structure": "a calculated one from the Alexandria database"}, "values": {"magnetic_order": "ferromagnetic", "kind_of_order_is_decided_in_this_method": false, "net_moment_μB_per_formula_unit": 2.0, "magnetisation_T": 0.11, "site_moments_μB": {"Pa": 0.8, "S1": -0.04}, "spin_polarisation_at_fermi_level_percent": 99, "whole_band_gap_of_the_insulating_spin_eV": 1.67, "with_spin_orbit": {"sizes_of_spin_moments_μB": {"Pa": 0.72}, "net_spin_moment_μB_per_formula_unit": 1.87}, "without_it_on_the_same_k_points": {"sizes_of_spin_moments_μB": {"Pa": 0.8}, "net_spin_moment_μB_per_formula_unit": 2.0}, "list_of_orders": [{"order": "spins opposed in none of the Pa–Pa pairs at 3.45 Å, none at 4.06 Å, none at 5.74 Å and all at 7.81 Å", "energy_meV_per_magnetic_atom": 0.0}, {"order": "parallel spins", "energy_meV_per_magnetic_atom": 0}, {"order": "spins opposed in none of the Pa–Pa pairs at 3.45 Å, half at 4.06 Å, all at 5.74 Å and half at 7.81 Å", "energy_meV_per_magnetic_atom": 16.0}, {"order": "spins opposed in half of the Pa–Pa pairs at 3.45 Å, half at 4.06 Å, half at 5.74 Å and half at 7.81 Å", "energy_meV_per_magnetic_atom": 43}]}, "ground_state": {"method": "r²SCAN", "program": "dft", "energy_above_hull_meV_per_atom": 58}, "notes_on_the_results": {"notes": ["By their coarse meshes of k-points, the list's energies can be several meV off.", "The magnetic order is undecided, since the lowest states are too close to rank with confidence. One of them has opposed spins and no net moment, and the values are for another. The pairs that S bridges at over 140° are Pa–S–Pa at 5.74 Å (180°).", "This is the lowest state found from 11 collinear starts. The list's distances and energies, per Pa, are from rougher runs with fewer k-points, on the structure relaxed from parallel spins. With the full k-points, and relaxed only where that promised a gain, the best other state lies within 0.1 meV per Pa of it. The list leaves out further states, from +48 up.", "It is a half-metal, with its gap in the minority spin. r²SCAN puts the filled 5f levels of protactinium too high and the empty ones too low, which can close a gap, and then makes its magnetic order and spin polarisation unreliable.", "The ground state's bands, in r²SCAN, touch or overlap only slightly, and that functional can close a real gap.", "Spin–orbit coupling takes the ground state's density of states at the Fermi level from 0.19 to 0.51 per eV per atom. So large a change may come from a sharp peak, and is then unreliable."]}}